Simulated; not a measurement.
{"property": "migration barrier, by several methods", "host": "ZnSe", "host_structure": "zinc-blende", "defect": "interstitial Mn", "charge": 1, "unpaired_electrons": 4, "definition": "The highest point of the lowest path that was found on which the guest can travel without end in at least one direction, counted from the defect's lowest form (a form is a relaxed local minimum), at a fixed charge and spin. As for diffusion in equilibrium, the path needn't pass through that form, though a guest that starts there has to get out of it first. The guest may take a host atom's site while that atom stays beside it (within 3.3 Å for the lowest form, unless the path has a lower one, and about 4.7 Å on the way, or 0.3 Å more in the larger cell). It leaves out the energy to form the defect, and any trapping at others. That path is r²SCAN's, for travel in all three dimensions. A rough first look in r²SCAN tried the charges +3, +2, +1 and 0, and set aside +3, for which it had no lowest form that held its carriers. This one was taken as the lowest of the rest over part of the gap. It needn't be the stable one at a given Fermi level.", "in_every_method": "The structures are r²SCAN's, in fixed supercells on the host's r²SCAN lattice, and the other methods' values are at those. A method shares the doubts of those that it builds on. There is no zero-point, thermal or spin–orbit term, and the two functionals have no added dispersion term. The number of unpaired electrons is held. A charged cell has a uniform background, and no correction, which would nearly cancel in a barrier.", "check_against_measurements": "Only the two functionals were set against measurements of anything like this defect. The search can miss a lower form or path, which no later method would mend, and a measured barrier can include trapping or be along a harder direction.", "methods": [{"method": "r²SCAN", "program": "dft", "how": "Plane-wave PAW DFT, on the host's r²SCAN lattice, with the supercell fixed and all atoms free. Forms were relaxed from many starts and joined by climbing-image elastic bands, in r²SCAN at 420 eV, in 64 sites with 2×2×2 k-points. The search then went on from its low forms and hops in 128 sites with one mean-value k-point. In all it took 112 relaxations and 56 bands in r²SCAN. r²SCAN's barrier is from single points on the deciding structures, at 520 eV with 2×2×2 k-points. Those runs were made earlier, and aren't among the times below.", "known_error": "It missed 10 loosely measured barriers of interstitials, most in nitrides, by 0.43 eV on average (at worst 1.15 too low).", "barrier_eV": 0.37}, {"method": "HSE06", "program": "dft", "how": "r²SCAN's value, plus the change from r²SCAN to HSE06 in self-consistent single points, in 64 sites at 520 eV with 2×2×2 k-points.", "known_error": "With its own structures it did about as well as r²SCAN on those.", "barrier_eV": 0.41}, {"method": "RPA+ on r²SCAN's orbitals", "program": "dft", "how": "r²SCAN's value, plus the change from r²SCAN to exact exchange with random-phase correlation and a local short-range correction, evaluated once on r²SCAN's orbitals. That is for the whole cell of 64 sites at 500 eV, without the cores' correlation, at the one k-point (½, ½, 0).", "known_error": "It wasn't checked on this sort of defect, and was no nearer than r²SCAN to other guests' measured barriers. Another k-point moved its change by up to 0.24 eV in a test with a small gap, and by 0.03 or less in four others.", "barrier_eV": 0.36, "each_run_with_its_scf": ["56.9 minutes on 60 vCPUs, with 34 GiB", "33.2 minutes on 60 vCPUs, with 34 GiB"]}, {"method": "RPA+ on HSE06's orbitals", "program": "dft", "how": "HSE06's value, plus the change from HSE06 to exact exchange with random-phase correlation and a local short-range correction, evaluated once on HSE06's orbitals. That is for the whole cell of 64 sites at 500 eV, without the cores' correlation, at the one k-point (½, ½, 0).", "known_error": "It wasn't checked on this sort of defect, and was no nearer than r²SCAN to other guests' measured barriers. Other k-points moved its change by up to 0.05 eV in five hops in Si and Ge.", "barrier_eV": 0.4, "each_run_with_its_scf": ["67.7 minutes on 60 vCPUs, with 49 GiB", "76.5 minutes on 60 vCPUs, with 50 GiB"]}, {"method": "CCSD(T) embedded in RPA+", "program": "dft", "how": "The value in RPA+ on HSE06's orbitals, plus the change when coupled cluster with singles, doubles and perturbative triples replaces it for a region around the defect, in the same cell and at the same k-point. It keeps about 8 to 11 virtual natural orbitals for each occupied one, with an MP2 correction for more. The rest of the crystal stays in RPA+.", "known_error": "It wasn't checked on this sort of defect, and was no nearer than r²SCAN to other guests' measured barriers. A larger region or more virtual orbitals moved it by up to 0.03 eV in five simple closed-shell hops.", "why_null": "It wasn't run, since a region of whole shells, with all the nearest neighbours of the atoms that change, would have over about 33 occupied orbitals, the limit that was set for these machines' memory.", "barrier_eV": null}], "structures": {"about": "r²SCAN's places in the smaller cell, in Å, of the atoms near the change, at the minimum and then at the saddle, where like atoms are paired by nearness. The saddle needn't lie beside the minimum, so the arrows needn't show a single hop, and an atom's periodic image may be nearer to the guest than the place that is shown.", "unit_cell_ang": [[5.666, 0.0, 0.0], [0.0, 5.666, 0.0], [0.0, 0.0, 5.666]], "supercell_ang": [[0.0, -11.332, 0.0], [-11.332, 0.0, 0.0], [0.0, 0.0, -11.332]], "atoms": ["Mn 0.00 0.00 0.00 → -0.55 0.75 1.80", "Zn -1.44 -1.44 -1.44 → 0.25 -0.06 -0.27", "Se 1.62 -1.38 -1.38 → 1.65 -1.46 -1.47", "Se -1.37 -1.38 1.62 → -1.51 -1.48 1.64", "Se 1.47 1.47 1.47 → 1.67 1.71 1.64", "Se -1.37 1.62 -1.38 → -1.32 1.52 -1.37", "Zn -2.84 -2.84 0.30 → -2.82 -2.79 0.01", "Zn -2.84 0.31 -2.84 → -2.75 0.09 -2.76", "Zn 0.31 -2.85 -2.84 → 0.07 -2.78 -2.80", "Se -1.31 -1.31 -4.12 → -1.32 -1.32 -4.17", "Se -4.12 -1.31 -1.31 → -4.17 -1.30 -1.35", "Se -1.31 -4.12 -1.31 → -1.32 -4.16 -1.33", "Se -1.30 1.52 4.37 → -1.32 1.51 4.31", "Zn 0.11 2.90 2.90 → 0.19 3.14 3.04", "Zn -2.75 0.12 2.99 → -2.94 0.01 3.04"]}, "run_times": ["r²SCAN single point, in the DFT code, 2 runs (65 atoms): 83 to 93 s each on 16 vCPUs (AMD EPYC).", "HSE06 single point, in the DFT code, 2 runs (65 atoms): 440 to 445 s each on 16 vCPUs (AMD EPYC).", "RPA+ single point on r²SCAN's orbitals, in the DFT code, 2 runs (65 atoms): 1,995 to 3,416 s each on 60 vCPUs (AMD EPYC, Intel Xeon).", "RPA+ single point on HSE06's orbitals, in the DFT code, 2 runs (65 atoms): 4,061 to 4,592 s each on 60 vCPUs (Intel Xeon)."]}